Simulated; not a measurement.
{"series": "Water molecules in amorphous In–Zn oxide (In:Zn = 1:1)", "what_changes": "the site", "about": "These values are gathered from the members' own records, and the series may have further members that aren't given here. A pair of members is compared in the methods that have both. The methods disagree on it if two put it in opposite orders, each by more than any stated margin, and it's otherwise too close to tell if one is within that margin. Signs are counted likewise. A percentage is null where the mean size is within the margin. Agreement between methods doesn't show that they're right.", "quantities": [{"quantity": "the formation energy at charge 0, as two hydroxyls, in eV", "methods_and_checks": ["Plane-wave PAW DFT in our DFT code, in periodic amorphous cells of about 72 metal atoms that a learned potential quenched and r²SCAN relaxed. r²SCAN found the structures, and the hybrids are single points there. DD-PBE0 has 1/ε∞ of exact exchange, and HISS is a double range-separated hybrid. Each site is an O that was chosen beside its cell's widest void. \"HSE06, relaxed\" is no single point, but has each structure converged again in HSE06. At each charge DFT relaxed starting structures about the site. Where a first round of those gave a form of the wanted sort, with an even number of electrons, a learned potential proposed more. The lowest form of that sort was taken, which needn't be the lowest in the cell. Where hops were searched, it then settled, step by step, into any lower minimum that it reaches with its charge kept, either over less than 0.2 eV or, if that minimum is no hop away, by a way no higher than its lowest hop. The film wasn't annealed about it. Only the neutral molecule was searched, whole or split into two hydroxyls. For those, each H in turn was also tried on every O within 6 Å of the chosen one, so they needn't be neighbours. The first starts lay within about 3.5 Å of the chosen O, and were followed wherever they relaxed to. No dispersion correction was added, which would lower a molecule's energy in the film. Its turning and rattling are treated as harmonic vibrations, which is crude in a wide void. A formation energy counts from the free molecule at rest. A site that has no such form, as one that traps nothing, has no value. At 30 sites of ten such defects in three compositions, r²SCAN's search was repeated with up to twice the starts and other random shakes. Of their 55 forms, 51 kept their energy within 0.05 eV. The other four differed by 0.3 to 0.5 eV (20 to 35% of r²SCAN's mean gap), two each way, so a search can miss a lower form. In cells four times as large, relaxed again in r²SCAN at the lower cutoff and with no new search, 55 formation energies moved by 0.13 eV, and 39 levels by 0.12 (root mean squares; both about 9% of that gap). Those of charged added O, of two holes and of two trapped electrons moved by up to 0.5. At the same structures, 16 r²SCAN levels differed in VASP by 0.04 eV, and 47 formation energies by 0.08 (root mean squares; 3 and 6% of that gap). No energy or level of this defect in an amorphous film was compared with a measurement, so those and their trends with composition are unchecked. In crystals, the enthalpies of making Zn(OH)₂, GaOOH and In(OH)₃ from their metals' oxides and water vapour were compared with measured ones, at 298 K and with r²SCAN's harmonic modes. HSE06's were 20% off (0.14 eV for each H₂O; a root mean square), within our bar of 0.2 eV, DD-PBE0's 19%, HISS's 18% and r²SCAN's 6%. HSE06's changes between metals were off by 97% of the measured changes (0.2 eV), which misses our bar of 50%, mostly as it binds GaOOH's water too weakly. The other hybrids' were about as far off, and r²SCAN's by 25%."], "members": [{"member": "cell 1, site 152", "r²SCAN": -0.94, "HSE06": -0.59, "DD-PBE0": -0.61, "HISS": -0.75, "HSE06, relaxed": -0.57}, {"member": "cell 2, site 124", "r²SCAN": -1.18, "HSE06": -0.96, "DD-PBE0": -0.98, "HISS": -1.33, "HSE06, relaxed": -0.94}, {"member": "cell 3, site 82", "r²SCAN": -0.83, "HSE06": -0.58, "DD-PBE0": -0.6, "HISS": -0.9, "HSE06, relaxed": -0.57}, {"member": "cell 4, site 96", "r²SCAN": -1.8, "HSE06": -1.49, "DD-PBE0": -1.51, "HISS": -1.75, "HSE06, relaxed": -1.48}, {"member": "cell 5, site 143", "r²SCAN": -1.19, "HSE06": -0.96, "DD-PBE0": -0.97, "HISS": -1.19, "HSE06, relaxed": -0.95}, {"member": "cell 6, site 138", "r²SCAN": -1.03, "HSE06": -0.61, "DD-PBE0": -0.62, "HISS": -0.53, "HSE06, relaxed": -0.61}, {"member": "cell 7, site 111", "r²SCAN": -1.36, "HSE06": -1.03, "DD-PBE0": -1.05, "HISS": -1.24, "HSE06, relaxed": -1.04}], "agreement": {"margin": 0.05, "all methods": {"on_each_member's_sign": {"agree": 7, "disagree": 0}, "on_each_pair's_order": {"agree": 15, "disagree": 4, "too_close_to_tell": 2}}, "HSE06 against r²SCAN": {"on_each_member's_sign": {"agree": 7, "disagree": 0}, "on_each_pair's_order": {"agree": 17, "disagree": 0, "too_close_to_tell": 4}, "mean_difference": 0.301, "mean_absolute_difference_as_percent_of_the_mean_size": 25.3, "mean_absolute_difference_in_changes_between_members_as_percent_of_their_mean_size": 23.5}, "DD-PBE0 against r²SCAN": {"on_each_member's_sign": {"agree": 7, "disagree": 0}, "on_each_pair's_order": {"agree": 17, "disagree": 0, "too_close_to_tell": 4}, "mean_difference": 0.284, "mean_absolute_difference_as_percent_of_the_mean_size": 23.9, "mean_absolute_difference_in_changes_between_members_as_percent_of_their_mean_size": 23.8}, "HISS against r²SCAN": {"on_each_member's_sign": {"agree": 7, "disagree": 0}, "on_each_pair's_order": {"agree": 15, "disagree": 4, "too_close_to_tell": 2}, "mean_difference": 0.0914, "mean_absolute_difference_as_percent_of_the_mean_size": 13.0, "mean_absolute_difference_in_changes_between_members_as_percent_of_their_mean_size": 66.2}, "HSE06, relaxed against r²SCAN": {"on_each_member's_sign": {"agree": 7, "disagree": 0}, "on_each_pair's_order": {"agree": 17, "disagree": 0, "too_close_to_tell": 4}, "mean_difference": 0.31, "mean_absolute_difference_as_percent_of_the_mean_size": 26.1, "mean_absolute_difference_in_changes_between_members_as_percent_of_their_mean_size": 22.0}}}, {"quantity": "the formation energy at charge 0, as a whole molecule, in eV", "methods_and_checks": ["Plane-wave PAW DFT in our DFT code, in periodic amorphous cells of about 72 metal atoms that a learned potential quenched and r²SCAN relaxed. r²SCAN found the structures, and the hybrids are single points there. DD-PBE0 has 1/ε∞ of exact exchange, and HISS is a double range-separated hybrid. Each site is an O that was chosen beside its cell's widest void. \"HSE06, relaxed\" is no single point, but has each structure converged again in HSE06. At each charge DFT relaxed starting structures about the site. Where a first round of those gave a form of the wanted sort, with an even number of electrons, a learned potential proposed more. The lowest form of that sort was taken, which needn't be the lowest in the cell. Where hops were searched, it then settled, step by step, into any lower minimum that it reaches with its charge kept, either over less than 0.2 eV or, if that minimum is no hop away, by a way no higher than its lowest hop. The film wasn't annealed about it. Only the neutral molecule was searched, whole or split into two hydroxyls. For those, each H in turn was also tried on every O within 6 Å of the chosen one, so they needn't be neighbours. The first starts lay within about 3.5 Å of the chosen O, and were followed wherever they relaxed to. No dispersion correction was added, which would lower a molecule's energy in the film. Its turning and rattling are treated as harmonic vibrations, which is crude in a wide void. A formation energy counts from the free molecule at rest. A site that has no such form, as one that traps nothing, has no value. At 30 sites of ten such defects in three compositions, r²SCAN's search was repeated with up to twice the starts and other random shakes. Of their 55 forms, 51 kept their energy within 0.05 eV. The other four differed by 0.3 to 0.5 eV (20 to 35% of r²SCAN's mean gap), two each way, so a search can miss a lower form. In cells four times as large, relaxed again in r²SCAN at the lower cutoff and with no new search, 55 formation energies moved by 0.13 eV, and 39 levels by 0.12 (root mean squares; both about 9% of that gap). Those of charged added O, of two holes and of two trapped electrons moved by up to 0.5. At the same structures, 16 r²SCAN levels differed in VASP by 0.04 eV, and 47 formation energies by 0.08 (root mean squares; 3 and 6% of that gap). No energy or level of this defect in an amorphous film was compared with a measurement, so those and their trends with composition are unchecked. In crystals, the enthalpies of making Zn(OH)₂, GaOOH and In(OH)₃ from their metals' oxides and water vapour were compared with measured ones, at 298 K and with r²SCAN's harmonic modes. HSE06's were 20% off (0.14 eV for each H₂O; a root mean square), within our bar of 0.2 eV, DD-PBE0's 19%, HISS's 18% and r²SCAN's 6%. HSE06's changes between metals were off by 97% of the measured changes (0.2 eV), which misses our bar of 50%, mostly as it binds GaOOH's water too weakly. The other hybrids' were about as far off, and r²SCAN's by 25%."], "members": [{"member": "cell 1, site 152", "r²SCAN": -0.39, "HSE06": -0.06, "DD-PBE0": -0.08, "HISS": -0.18, "HSE06, relaxed": -0.05}, {"member": "cell 2, site 124", "r²SCAN": -0.8, "HSE06": -0.47, "DD-PBE0": -0.49, "HISS": -0.51, "HSE06, relaxed": -0.47}, {"member": "cell 3, site 82", "r²SCAN": -0.09, "HSE06": 0.27, "DD-PBE0": 0.25, "HISS": 0.13, "HSE06, relaxed": 0.26}, {"member": "cell 4, site 96", "r²SCAN": -0.22, "HSE06": 0.11, "DD-PBE0": 0.09, "HISS": 0.02, "HSE06, relaxed": 0.08}, {"member": "cell 5, site 143", "r²SCAN": -0.66, "HSE06": -0.42, "DD-PBE0": -0.43, "HISS": -0.61, "HSE06, relaxed": -0.4}, {"member": "cell 6, site 138", "r²SCAN": -0.7, "HSE06": -0.42, "DD-PBE0": -0.44, "HISS": -0.55, "HSE06, relaxed": -0.42}, {"member": "cell 7, site 111", "r²SCAN": -0.86, "HSE06": -0.57, "DD-PBE0": -0.59, "HISS": -0.76, "HSE06, relaxed": -0.58}], "agreement": {"margin": 0.05, "all methods": {"on_each_member's_sign": {"agree": 4, "disagree": 2, "too_close_to_tell": 1}, "on_each_pair's_order": {"agree": 18, "disagree": 1, "too_close_to_tell": 2}}, "HSE06 against r²SCAN": {"on_each_member's_sign": {"agree": 5, "disagree": 2}, "on_each_pair's_order": {"agree": 18, "disagree": 0, "too_close_to_tell": 3}, "mean_difference": 0.309, "mean_absolute_difference_as_percent_of_the_mean_size": 58.1, "mean_absolute_difference_in_changes_between_members_as_percent_of_their_mean_size": 13.2}, "DD-PBE0 against r²SCAN": {"on_each_member's_sign": {"agree": 5, "disagree": 2}, "on_each_pair's_order": {"agree": 19, "disagree": 0, "too_close_to_tell": 2}, "mean_difference": 0.29, "mean_absolute_difference_as_percent_of_the_mean_size": 54.6, "mean_absolute_difference_in_changes_between_members_as_percent_of_their_mean_size": 12.4}, "HISS against r²SCAN": {"on_each_member's_sign": {"agree": 5, "disagree": 1, "too_close_to_tell": 1}, "on_each_pair's_order": {"agree": 18, "disagree": 1, "too_close_to_tell": 2}, "mean_difference": 0.18, "mean_absolute_difference_as_percent_of_the_mean_size": 33.9, "mean_absolute_difference_in_changes_between_members_as_percent_of_their_mean_size": 28.3}, "HSE06, relaxed against r²SCAN": {"on_each_member's_sign": {"agree": 4, "disagree": 2, "too_close_to_tell": 1}, "on_each_pair's_order": {"agree": 19, "disagree": 0, "too_close_to_tell": 2}, "mean_difference": 0.306, "mean_absolute_difference_as_percent_of_the_mean_size": 57.5, "mean_absolute_difference_in_changes_between_members_as_percent_of_their_mean_size": 11.6}}}, {"quantity": "the energy of the lowest two hydroxyls over the lowest whole molecule's, in eV", "methods_and_checks": ["Plane-wave PAW DFT in our DFT code, in periodic amorphous cells of about 72 metal atoms that a learned potential quenched and r²SCAN relaxed. r²SCAN found the structures, and the hybrids are single points there. DD-PBE0 has 1/ε∞ of exact exchange, and HISS is a double range-separated hybrid. Each site is an O that was chosen beside its cell's widest void. \"HSE06, relaxed\" is no single point, but has each structure converged again in HSE06. At each charge DFT relaxed starting structures about the site. Where a first round of those gave a form of the wanted sort, with an even number of electrons, a learned potential proposed more. The lowest form of that sort was taken, which needn't be the lowest in the cell. Where hops were searched, it then settled, step by step, into any lower minimum that it reaches with its charge kept, either over less than 0.2 eV or, if that minimum is no hop away, by a way no higher than its lowest hop. The film wasn't annealed about it. Only the neutral molecule was searched, whole or split into two hydroxyls. For those, each H in turn was also tried on every O within 6 Å of the chosen one, so they needn't be neighbours. The first starts lay within about 3.5 Å of the chosen O, and were followed wherever they relaxed to. No dispersion correction was added, which would lower a molecule's energy in the film. Its turning and rattling are treated as harmonic vibrations, which is crude in a wide void. A formation energy counts from the free molecule at rest. A site that has no such form, as one that traps nothing, has no value. At 30 sites of ten such defects in three compositions, r²SCAN's search was repeated with up to twice the starts and other random shakes. Of their 55 forms, 51 kept their energy within 0.05 eV. The other four differed by 0.3 to 0.5 eV (20 to 35% of r²SCAN's mean gap), two each way, so a search can miss a lower form. In cells four times as large, relaxed again in r²SCAN at the lower cutoff and with no new search, 55 formation energies moved by 0.13 eV, and 39 levels by 0.12 (root mean squares; both about 9% of that gap). Those of charged added O, of two holes and of two trapped electrons moved by up to 0.5. At the same structures, 16 r²SCAN levels differed in VASP by 0.04 eV, and 47 formation energies by 0.08 (root mean squares; 3 and 6% of that gap). No energy or level of this defect in an amorphous film was compared with a measurement, so those and their trends with composition are unchecked. In crystals, the enthalpies of making Zn(OH)₂, GaOOH and In(OH)₃ from their metals' oxides and water vapour were compared with measured ones, at 298 K and with r²SCAN's harmonic modes. HSE06's were 20% off (0.14 eV for each H₂O; a root mean square), within our bar of 0.2 eV, DD-PBE0's 19%, HISS's 18% and r²SCAN's 6%. HSE06's changes between metals were off by 97% of the measured changes (0.2 eV), which misses our bar of 50%, mostly as it binds GaOOH's water too weakly. The other hybrids' were about as far off, and r²SCAN's by 25%."], "members": [{"member": "cell 1, site 152", "r²SCAN": -0.56, "HSE06": -0.53, "DD-PBE0": -0.53, "HISS": -0.56, "HSE06, relaxed": -0.52}, {"member": "cell 2, site 124", "r²SCAN": -0.37, "HSE06": -0.49, "DD-PBE0": -0.49, "HISS": -0.81, "HSE06, relaxed": -0.47}, {"member": "cell 3, site 82", "r²SCAN": -0.74, "HSE06": -0.84, "DD-PBE0": -0.84, "HISS": -1.03, "HSE06, relaxed": -0.83}, {"member": "cell 4, site 96", "r²SCAN": -1.57, "HSE06": -1.6, "DD-PBE0": -1.61, "HISS": -1.77, "HSE06, relaxed": -1.56}, {"member": "cell 5, site 143", "r²SCAN": -0.52, "HSE06": -0.54, "DD-PBE0": -0.54, "HISS": -0.57, "HSE06, relaxed": -0.55}, {"member": "cell 6, site 138", "r²SCAN": -0.32, "HSE06": -0.18, "DD-PBE0": -0.19, "HISS": 0.02, "HSE06, relaxed": -0.19}, {"member": "cell 7, site 111", "r²SCAN": -0.49, "HSE06": -0.46, "DD-PBE0": -0.46, "HISS": -0.48, "HSE06, relaxed": -0.46}], "agreement": {"margin": 0.05, "all methods": {"on_each_member's_sign": {"agree": 6, "disagree": 0, "too_close_to_tell": 1}, "on_each_pair's_order": {"agree": 15, "disagree": 3, "too_close_to_tell": 3}}, "HSE06 against r²SCAN": {"on_each_member's_sign": {"agree": 7, "disagree": 0}, "on_each_pair's_order": {"agree": 15, "disagree": 0, "too_close_to_tell": 6}, "mean_difference": -0.01, "mean_absolute_difference_as_percent_of_the_mean_size": 10.3, "mean_absolute_difference_in_changes_between_members_as_percent_of_their_mean_size": 24.1}, "DD-PBE0 against r²SCAN": {"on_each_member's_sign": {"agree": 7, "disagree": 0}, "on_each_pair's_order": {"agree": 15, "disagree": 0, "too_close_to_tell": 6}, "mean_difference": -0.0129, "mean_absolute_difference_as_percent_of_the_mean_size": 10.3, "mean_absolute_difference_in_changes_between_members_as_percent_of_their_mean_size": 23.7}, "HISS against r²SCAN": {"on_each_member's_sign": {"agree": 6, "disagree": 0, "too_close_to_tell": 1}, "on_each_pair's_order": {"agree": 15, "disagree": 3, "too_close_to_tell": 3}, "mean_difference": -0.09, "mean_absolute_difference_as_percent_of_the_mean_size": 29.1, "mean_absolute_difference_in_changes_between_members_as_percent_of_their_mean_size": 68.9}, "HSE06, relaxed against r²SCAN": {"on_each_member's_sign": {"agree": 7, "disagree": 0}, "on_each_pair's_order": {"agree": 16, "disagree": 0, "too_close_to_tell": 5}, "mean_difference": -0.00143, "mean_absolute_difference_as_percent_of_the_mean_size": 9.4, "mean_absolute_difference_in_changes_between_members_as_percent_of_their_mean_size": 22.1}}}]}